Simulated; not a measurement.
{"formula": "YZr2Zn2", "space_group": "Cmcm", "property": "Bader charges", "method": {"name": "r²SCAN, with Bader's analysis of the density", "program": "our DFT code", "known_error": "In our tests on over 100 crystals, our DFT code's and VASP's mean charges of an element differed by 0.01 e in the median, and by about 0.3 e at most, in perchlorates, where our DFT code's match a calculation with all the electrons."}, "notes": ["Sites are numbered by element in the order of the structure's list, and are given only where an element's atoms differ by 0.05 e or more.", "A Bader charge is not an oxidation state: in a salt it's usually smaller, and in an alloy it also counts how the atoms share the space.", "Our own script averages the atoms' charges, and gives any maximum of the density on a bond between two like atoms of a non-metal or metalloid to those atoms.", "Electrons between the atoms, as in an electride, count as an atom's unless the density has a maximum there."], "values": {"mean_charges_e": {"Y": 1.38, "Zr": 0.53, "Zn": -1.22}, "charges_of_unlike_sites_e": {"Zr1": -0.04, "Zr2": 1.09, "Zn1": -1.37, "Zn2": -1.07}, "mean_basin_volumes_Å3": {"Y": 16.9, "Zr": 21.3, "Zn": 22.4}}, "structure": {"cell": {"a": 3.362, "b": 25.374, "c": 4.894}, "sites": [["Y", "4c", 0, 0.1464, 0.25], ["Zr", "4c", 0, 0.7676, 0.25], ["Zr", "4c", 0, 0.9547, 0.25], ["Zn", "4c", 0, 0.365, 0.25], ["Zn", "4c", 0, 0.5473, 0.25]], "relaxed_in": "r²SCAN", "starting_structure": "a calculated one from the Alexandria database"}, "ground_state": {"method": "r²SCAN", "program": "our DFT code", "energy_above_hull_meV_per_atom": 48, "magnetic_order": "none"}, "run_times": {"this_property": ["Our DFT code, r²SCAN single point with Bader charges (10 atoms, 450 k-points): 41 s on 4 vCPUs (AMD EPYC)."]}}